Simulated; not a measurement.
{"formula": "SrSiF", "space_group": "R-3m", "property": "electric field gradients and quadrupole couplings", "method": {"name": "r²SCAN", "program": "dft", "known_error": "In our tests on 74 crystals, 83 quadrupole couplings of various elements lay typically 10% from the measured ones, and within 25% four times in five, though small ones can be far off."}, "notes": ["The gradients are for atoms at rest. Vzz is the tensor's principal value of largest size. A coupling is the size of eQVzz/h, for the isotope's tabulated quadrupole moment Q (Stone, IAEA, INDC(NDS)-0833, 2021).", "The remaining notes are on the crystal's structure and ground state.", "The gap in r²SCAN is typically 20 to 30% too narrow, by our tests."], "structure": {"cell": {"a": 3.979, "c": 27.157}, "sites": [["Sr", "6c", 0, 0, 0.2303], ["Si", "6c", 0, 0, 0.3509], ["F", "6c", 0, 0, 0.136]], "relaxed_in": "r²SCAN", "starting_structure": "a calculated one from the Alexandria database"}, "values": {"sites": {"Sr": {"Vzz_1e21_V_per_m2": -1.63, "asymmetry": 0.0, "Vzz_axis": "along c (towards a neighbouring F)", "isotope": "87Sr", "quadrupole_coupling_size_MHz": 12.0, "highest_NQR_line_MHz": 2.0}, "Si": {"Vzz_1e21_V_per_m2": -3.99, "asymmetry": 0.0}, "F": {"Vzz_1e21_V_per_m2": -0.34, "asymmetry": 0.0}}}, "ground_state": {"method": "r²SCAN", "program": "dft", "energy_above_hull_meV_per_atom": 56, "magnetic_order": "none"}, "run_times": {"this_property": ["r²SCAN single point with electric field gradients (6 atoms, 392 k-points): 4 s on 4 vCPUs (AMD EPYC)."]}}